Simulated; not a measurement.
{"formula": "KNaMg2Si4O10F2", "space_group": "C2/m", "property": "quasiparticle band gap", "method": {"name": "G₀W₀ from r²SCAN, without phonons or spin–orbit coupling", "program": "dft", "known_error": "In our tests on 11 crystals to which it gave over 7 eV, G₀W₀ from r²SCAN missed the measured band gap by 0.45 eV on average and by up to 0.9, and was too wide in all five oxides and too narrow in three of four fluorides."}, "notes": ["Excitons absorb light below this gap: by some tens of meV in a covalent semiconductor, by up to several tenths of an eV in an oxide, and by 1 to 4 eV where molecular ions or separate groups, such as NO₂⁻ or VO₄³⁻, hold them.", "The DFT code gives the quasiparticle levels, and our own scripts extrapolate them in plane waves and k-points and interpolate them onto a denser mesh of k-points.", "Coordinates of k are in the reciprocal axes of the conventional cell."], "caution": "Some of these results are doubtful; see the notes after them.", "structure": {"cell": {"a": 5.291, "b": 9.079, "c": 10.238, "beta": 101.25}, "sites": [["K", "2a", 0, 0, 0], ["Na", "2d", 0, 0.5, 0.5], ["Mg", "4h", 0, 0.1659, 0.5], ["Si", "8j", 0.0816, 0.33, 0.2259], ["O", "4i", 0.447, 0, 0.8307], ["O", "8j", 0.1407, 0.3187, 0.3833], ["O", "8j", 0.1909, 0.2473, 0.8403], ["F", "4i", 0.0945, 0, 0.3913]], "relaxed_in": "r²SCAN", "starting_structure": "a calculated one from the Materials Project"}, "values": {"band_gap_eV": 9.25, "gap_type": "direct, or nearly so", "valence_top_at": "Γ", "conduction_bottom_at": "Γ", "least_direct_gap_eV": 9.25, "numerical_error_eV": 0.1, "quasiparticle_weight_at_valence_top": 0.82, "quasiparticle_weight_at_conduction_bottom": 0.88, "gap_between_the_same_states_in_r²SCAN_eV": 6.14, "gap_between_the_same_states_with_bare_exchange_eV": 16.0}, "ground_state": {"method": "r²SCAN", "program": "dft", "energy_above_hull_meV_per_atom": 0, "band_gap_eV": 6.14, "magnetic_order": "none"}, "notes_on_the_results": {"notes": ["Those differ slightly, which adds to the error of any difference between the runs, and can by itself fail a check.", "Other k-points, in another valley or along a flat band, lie so near an edge in energy that whether the gap is direct is too close to tell. Taken at face value, the valence band is 0.03 eV lower at the zone-boundary point k = (0, 0, 0.5) than at Γ.", "On 32 k-points, with the screening and the empty bands cut off at 100 eV, G₀W₀'s gap is an unconverged 8.63 eV. Extrapolating the mesh, from 12 and 32 points, changes that by 0.00 eV. Extrapolating the basis, by runs with harder PAW files and cutoffs of up to 260 eV on a coarser mesh, and by a remainder that is fitted to higher cutoffs in small cells, changes it by +0.62 eV. The numerical error is about ±0.10 eV, mostly from the basis.", "Leaving out phonons usually makes so wide a gap wider than the real one, but G₀W₀ itself can fall short here, and the two errors then partly cancel: against measured gaps with the phonons' narrowing removed, G₀W₀ from r²SCAN was 0.3 eV too narrow in MgO and 0.9 in LiF."]}, "run_times": {"this_property": ["G₀W₀@r²SCAN quasiparticle energies with their ground state, 2 runs (20 atoms, 612 bands, 100 eV screening cutoff): 17 s (3 k-points) and 44 s (12 k-points) on 4 vCPUs (Intel Xeon).", "G₀W₀@r²SCAN quasiparticle energies with their ground state (20 atoms, 32 k-points, 612 bands, 100 eV screening cutoff): 16 s on 16 vCPUs (AMD EPYC).", "G₀W₀@r²SCAN quasiparticle energies with their ground state, 2 runs (20 atoms, 3 k-points): 3.3 min (653 bands, 105 eV screening cutoff) and 11 min (1,225 bands, 165 eV screening cutoff) on 4 vCPUs (Intel Xeon).", "G₀W₀@r²SCAN quasiparticle energies with their ground state (20 atoms, 3 k-points, 2,360 bands, 260 eV screening cutoff): 3.3 min on 16 vCPUs (AMD EPYC).", "r²SCAN single point with band energies (20 atoms, 45 k-points, bands at 3 k-points): 10 s on 4 vCPUs (Intel Xeon).", "Together these used 2.0 vCPU-hours."]}}